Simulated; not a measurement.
{"formula": "Sr2PtAl3", "space_group": "P6_3/mmc", "property": "optical response and colour of a metal", "method": {"name": "r²SCAN", "program": "dft", "known_error": "In our tests on 21 metals, its reflectance near 633 nm missed the measured one by 4 percentage points in the median, but by 19 to 28 in copper, TiN and AuAl₂, and in an earlier test by 38 in VN."}, "notes": ["The spectrum is that of independent particles, without local fields or spin–orbit coupling. The free electrons' damping isn't calculated, but taken as 0.1 eV. The transitions between bands are smeared by 0.1 eV, and their lifetimes, which would smooth peaks and dips, are left out.", "A reflectance is a flat surface's at normal incidence, and the colour is that of its mirror reflection in daylight. They and ε are means over polarisations. The film is free-standing and has that mean ε, and the sunlight is AM1.5G. The sphere is far smaller than the wavelength, and a value for a range is a mean over photon energy. The dip is the lowest clear local minimum from 390 to 750 nm, and its place is only rough.", "The lowest plasmon is taken as the first energy at which ε₁ rises through zero with an ε₂ under 2, or under 5 if that zero is sharp. The strongest peak of energy loss can lie far higher. Over 8 eV ε₁ often grazes zero, so the plasmon can be many eV wide, and another zero could have counted. Its energy hasn't been tested against measurement."], "values": {"unscreened_plasma_energy_of_free_electrons_eV": 3.03, "least_unscreened_plasma_energy_over_polarisations_eV": 2.31, "polarisation_of_plasmon_and_onset": "across c", "lowest_plasmon_eV": 13.13, "interband_onset_eV": null, "reflectance_percent": {"450 nm": 51, "550 nm": 50, "633 nm": 48, "650 nm": 48}, "permittivity_at_633_nm": {"ε1": 3.2, "ε2": 18}, "dip_in_reflectance": {"wavelength_nm": 640, "reflectance_percent": 48}, "interband_ε2": {"0.5 eV": 44, "0.75 eV": 32, "1 eV": 26, "1.25 eV": 20, "1.5 eV": 21, "2 eV": 17, "3 eV": 15, "5 eV": 5.7}, "colour_CIELAB": {"L*": 76, "a*": -1, "b*": -2, "C*": 2}, "sunlight_absorbed_by_an_opaque_piece_percent": 47, "daylight_through_a_10_nm_film_percent": 26, "width_of_hyperbolic_range_eV": 0.0, "absorption_of_a_small_sphere_in_water_um2_per_um3": {"400 to 700 nm": 15, "700 to 1350 nm": 6.2}, "mean_interband_ε2_from_800_to_2500_nm": 27}, "structure": {"cell": {"a": 5.892, "c": 8.813}, "sites": [["Sr", "4f", "1/3", "2/3", 0.0519], ["Pt", "2a", 0, 0, 0], ["Al", "6h", 0.8459, 0.6918, 0.25]], "relaxed_in": "r²SCAN", "starting_structure": "a calculated one from the Alexandria database"}, "ground_state": {"method": "r²SCAN", "program": "dft", "energy_above_hull_meV_per_atom": 67, "magnetic_order": "none"}, "notes_on_the_results": {"notes": ["The free electrons' plasma energy is 3.03 eV (3.3 across c and 2.3 along c). The plasmon is given for light polarised across c, where the crystal conducts best. That polarisation's ε₁ first rises through zero at 0.93 eV, but with an ε₂ of 18 that is too damped to count as a plasmon. The lowest zero that is sharp, or has little loss, is the plasmon at 13.13 eV.", "For light polarised across c, the ε₂ of the transitions between bands is already over 1 at 0.3 eV, the lowest energy that is looked at, so no onset is given. A clear window, in which it stays under 1 just above the plasmon, is looked for only where the plasmon lies under 5 eV.", "At 633 nm, by axis, ε is 2.2 + 21i across c and 5.2 + 10i along c. Depending on the polarisation, it reflects 53% across c and 37% along c, a contrast of 16 points.", "The absorption of a small sphere of it in water has no strong, clear peak between 0.5 and 5 eV, but rises to 84 μm² per μm³ by 5 eV. The sphere's plasmon needs ε₁ near −3.5 and a small ε₂.", "From 0.94 eV to 1.69 eV, ε₁ is negative for one polarisation and positive for another, and that is the widest of several such stretches. But to count as hyperbolic it has to be larger in size than ε₂ in both, and no such range is 0.05 eV wide. Within that stretch it comes nearest at 1.12 eV, where ε is 9.3 + 14i across c and −16 + 27i along c."]}, "run_times": {"this_property": ["r²SCAN single point with independent-particle optics (12 atoms, 320 k-points, 155 bands, k·p interpolation between the k-points): 76 s on 4 vCPUs (AMD EPYC)."]}}